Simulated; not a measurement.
{"formula": "W3Mo", "space_group": "Cmcm", "property": "Bader charges", "method": {"name": "r²SCAN, with Bader's analysis of the density", "program": "our DFT code", "known_error": "In our tests on over 100 crystals, our DFT code's and VASP's mean charges of an element differed by 0.01 e in the median, and by about 0.3 e at most, in perchlorates, where our DFT code's match a calculation with all the electrons."}, "notes": ["Sites are numbered by element in the order of the structure's list, and are given only where an element's atoms differ by 0.05 e or more.", "A Bader charge is not an oxidation state: in a salt it's usually smaller, and in an alloy it also counts how the atoms share the space.", "Our own script averages the atoms' charges, and gives any maximum of the density on a bond between two like atoms of a non-metal or metalloid to those atoms.", "Electrons between the atoms, as in an electride, count as an atom's unless the density has a maximum there.", "The values leave out spin–orbit coupling."], "structure": {"cell": {"a": 6.323, "b": 8.954, "c": 4.475}, "sites": [["W", "4c", 0, 0.1246, 0.25], ["W", "8g", 0.2496, 0.375, 0.25], ["Mo", "4c", 0, 0.6254, 0.25]], "relaxed_in": "r²SCAN", "starting_structure": "a calculated one from the Alexandria database"}, "values": {"mean_charges_e": {"W": -0.04, "Mo": 0.13}, "charges_of_unlike_sites_e": {"W1": -0.08, "W2": -0.03}, "mean_basin_volumes_Å3": {"W": 16.2, "Mo": 14.8}}, "ground_state": {"method": "r²SCAN", "program": "our DFT code", "energy_above_hull_meV_per_atom": 2, "magnetic_order": "none"}, "run_times": {"this_property": ["Our DFT code, r²SCAN single point with Bader charges (8 atoms, 672 k-points): 59 s on 4 vCPUs (AMD EPYC)."]}}